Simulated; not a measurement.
{"formula": "ScNi2Al4", "space_group": "Pnma", "property": "Bader charges", "method": {"name": "r²SCAN, with Bader's analysis of the density", "program": "our DFT code", "known_error": "In our tests on over 100 crystals, our DFT code's and VASP's mean charges of an element differed by 0.01 e in the median, and by about 0.3 e at most, in perchlorates, where our DFT code's match a calculation with all the electrons."}, "notes": ["Sites are numbered by element in the order of the structure's list, and are given only where an element's atoms differ by 0.05 e or more.", "A Bader charge is not an oxidation state: in a salt it's usually smaller, and in an alloy it also counts how the atoms share the space.", "Our own script averages the atoms' charges, and gives any maximum of the density on a bond between two like atoms of a non-metal or metalloid to those atoms.", "Electrons between the atoms, as in an electride, count as an atom's unless the density has a maximum there."], "values": {"mean_charges_e": {"Sc": 1.47, "Ni": -3.26, "Al": 1.26}, "charges_of_unlike_sites_e": {"Ni1": -3.54, "Ni2": -2.97, "Al1": 1.51, "Al2": 1.09, "Al3": 1.48, "Al4": 0.96}, "mean_basin_volumes_Å3": {"Sc": 11.3, "Ni": 26.2, "Al": 9.9}}, "structure": {"cell": {"a": 16.457, "b": 4.019, "c": 6.251}, "sites": [["Sc", "4c", 0.1404, 0.25, 0.0215], ["Ni", "4c", 0.2165, 0.25, 0.5334], ["Ni", "4c", 0.4589, 0.25, 0.7416], ["Al", "4c", 0.0716, 0.25, 0.5017], ["Al", "4c", 0.3039, 0.25, 0.2349], ["Al", "4c", 0.3127, 0.25, 0.8238], ["Al", "4c", 0.4687, 0.25, 0.3481]], "relaxed_in": "r²SCAN", "starting_structure": "a calculated one from the Alexandria database"}, "ground_state": {"method": "r²SCAN", "program": "our DFT code", "energy_above_hull_meV_per_atom": 54, "magnetic_order": "none"}, "run_times": {"this_property": ["Our DFT code, r²SCAN single point with Bader charges (28 atoms, 216 k-points): 26 s on 16 vCPUs (AMD EPYC)."]}}